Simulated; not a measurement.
{"formula": "Bi2Mg4O9", "space_group": "P-3c1", "property": "Seebeck coefficient against doping and temperature", "of": {"carriers": "holes"}, "method": {"name": "Boltzmann equation at a constant relaxation time, on HSE06's bands with spin–orbit coupling, as our own script fitted them to its levels and r²SCAN's", "program": "The DFT code and BoltzTraP2 26.3.1", "known_error": "In our only tests with gaps over 1 eV in r²SCAN, on three oxides and TiCoSb, whose gaps reach 2.2 eV, it fell short of all 14 measured coefficients, typically by a third."}, "notes": ["BoltzTraP2 interpolated the bands from 94 k-points that symmetry leaves distinct, and misses further points near the edges by about 4 meV.", "Each mass is that of one parabolic band with as many holes and the same conductivity or Seebeck coefficient.", "The values without an axis are for grains of all orientations side by side.", "While one sign of carrier conducts, the coefficient depends on how the relaxation time changes with energy, and not on its length. The second set of values has scattering in proportion to the density of states, which in doped crystals missed measurements by more, nearly always falling short, and sometimes had the wrong sign.", "Doping only moves the Fermi level in the static crystal's bands, which is crude at 10²¹ per cm³. Phonon drag and polarons are left out, and whether the crystal can be so doped or so heated isn't calculated.", "The remaining notes are on the crystal's structure and ground state.", "The gap in r²SCAN is typically 20 to 30% too narrow, by our tests."], "caution": "Some of these results are doubtful; see the notes after them.", "structure": {"cell": {"a": 5.287, "c": 14.23}, "sites": [["Bi", "4c", 0, 0, 0.1406], ["Mg", "4d", "1/3", "2/3", 0.0166], ["Mg", "4d", "1/3", "2/3", 0.3124], ["O", "6f", 0.2966, 0, 0.25], ["O", "12g", 0.0298, 0.3704, 0.9163]], "relaxed_in": "r²SCAN", "starting_structure": "a calculated one from the Alexandria database"}, "values": {"net_doping_per_cm3": [1e+18, 1e+19, 1e+20, 1e+21], "seebeck_coefficient_microvolt_per_K": {"300 K": [784, 585, 387, 192], "600 K": [844, 646, 447, 249], "900 K": [881, 682, 484, 286]}, "seebeck_coefficient_with_scattering_by_density_of_states_microvolt_per_K": {"300 K": [751, 552, 355, 166], "600 K": [824, 625, 427, 230], "900 K": [862, 664, 466, 268]}, "seebeck_coefficient_by_axis_microvolt_per_K": {"a": {"300 K": [782, 584, 386, 190], "600 K": [846, 648, 450, 252], "900 K": [883, 684, 486, 288]}, "c": {"300 K": [787, 588, 390, 195], "600 K": [839, 641, 442, 244], "900 K": [876, 678, 480, 282]}}, "conductivity_over_relaxation_time_1e18_per_ohm_m_s": {"300 K": [0.0053, 0.053, 0.53, 4.9], "600 K": [0.0037, 0.037, 0.37, 3.5], "900 K": [0.0029, 0.029, 0.29, 2.8]}, "conductivity_over_relaxation_time_by_axis_1e18_per_ohm_m_s": {"a": {"300 K": [0.0052, 0.052, 0.52, 4.8], "600 K": [0.0037, 0.037, 0.37, 3.5], "900 K": [0.0029, 0.029, 0.29, 2.8]}, "c": {"300 K": [0.0054, 0.054, 0.54, 5.1], "600 K": [0.0038, 0.038, 0.38, 3.6], "900 K": [0.0029, 0.029, 0.28, 2.7]}}, "fermi_level_below_the_valence_band_top_eV": {"300 K": [-0.18, -0.12, -0.06, 0.0], "600 K": [-0.42, -0.3, -0.18, -0.05], "900 K": [-0.67, -0.49, -0.31, -0.12]}, "conductivity_mass_in_electron_masses": {"300 K": [5.3, 5.3, 5.4, 5.7], "600 K": [7.6, 7.6, 7.6, 8.0], "900 K": [9.8, 9.8, 9.9, 10]}, "seebeck_mass_in_electron_masses": {"300 K": [9.5, 9.5, 9.4, 8.9], "600 K": [7.5, 7.5, 7.5, 7.3], "900 K": [6.7, 6.7, 6.7, 6.5]}, "highest_power_factor_over_relaxation_time_1e10_W_per_m_K2_s": {"300 K": 18, "600 K": 22, "900 K": 23}, "doping_at_that_power_factor_per_cm3": {"300 K": 1e+21, "600 K": 1e+21, "900 K": 1e+21}, "seebeck_coefficient_at_that_power_factor_microvolt_per_K": {"300 K": 192, "600 K": 249, "900 K": 286}, "gap_of_these_bands_eV": 2.88}, "ground_state": {"method": "r²SCAN", "program": "dft", "energy_above_hull_meV_per_atom": 0, "magnetic_order": "none"}, "notes_on_the_results": {"notes": ["The holes are so heavy that they may hop rather than move in bands, which the calculation assumes.", "The bands are r²SCAN's, corrected by a fit to HSE06's own levels at 49 k-points. Near the edges the fit misses a point that is left out of it by about 11 meV, on average.", "The bands have a gap of 2.88 eV, against a gap of 1.89 eV in r²SCAN with spin–orbit coupling.", "Within 0.3 eV of their top, the valence bands have maxima at Γ (one valley, shared by 2 bands), at A (one valley, shared by 2 bands, 0.02 eV lower), at M (3 valleys, 0.03 eV lower), at K (2 valleys, 0.08 eV lower) and further off at other points. Near the valence band's top the fit misses one of HSE06's own levels by 31 meV, so a valley there may be only the fit's, and the holes' masses and coefficients may be well off. Valleys with a barrier of under 15 meV between them count as one.", "The highest power factor is sought among the dopings of 10¹⁷ to 10²¹ per cm³ that give the coefficient the carriers' own sign, and leave the Fermi level within 0.5 eV of the gap. At 300, 600 and 900 K it is still rising at one of those limits."]}, "run_times": {"this_property": ["r²SCAN+SOC single point with band energies, 7 runs (30 atoms, 36 k-points): from 14 s (bands at 3 k-points) to 38 s (bands at 35 k-points) on 16 vCPUs (AMD EPYC), summing to 3.2 min.", "Gaussian-process model of a hybrid's correction to the bands, 4 runs: 1 to 2 s each on 4 vCPUs (AMD EPYC), summing to 6 s.", "HSE06+SOC single point with band energies, 7 runs (30 atoms, 36 k-points, bands at 6 k-points, light settings): 3.5 to 4.7 min each on 32 vCPUs (AMD EPYC), summing to 27 min.", "BoltzTraP2, band interpolation and Boltzmann transport (30 atoms, 26 bands, 94 irreducible k-points): 5 s on 4 vCPUs (AMD EPYC).", "BoltzTraP2, band interpolation and search for valleys (30 atoms, 26 bands, 94 irreducible k-points): 2 s on 4 vCPUs (AMD EPYC).", "Together these used 15 vCPU-hours."]}}